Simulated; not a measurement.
{"formula": "Y12Co5Bi", "space_group": "Immm", "property": "relaxed structure and formation energy", "method": {"name": "r²SCAN", "program": "dft", "known_error": "On magnetic metals in our tests, it missed measured formation enthalpies by 0.08 eV per atom and volumes by 2% on average. Its competing phases and elements may have used any of our builds. Put on one zero, their energies agreed within 0.13 meV per atom in nine of ten, but about one magnetic run in fifty ended in another state."}, "notes": ["A learned potential took the relaxation's first steps, and DFT finished it. No distortion of lower symmetry was looked for, except any that an order of spins or orbitals brings, so the crystal may be unstable against one.", "The values with spin–orbit coupling rest on a further run, with no atom moved and the spins started along c. All the others leave it out.", "The hull is built from a list of measured and predicted phases of these elements, in the same method. Most of those were relaxed by a learned potential and then loosely by DFT, which in a few left the potential's cell as it was.", "In our tests the cohesive energies of 22 transition metals missed by 0.4 eV per atom on average, and a compound carries its elements' errors in proportion.", "Without spin–orbit coupling, which lowers free atoms of Tl, Pb, Bi and Po, the cohesive energy is too high.", "The states at the Fermi level are averaged over about 0.1 eV.", "A label such as Y1 counts that element's sites, in the structure's order.", "The formation energy is relative to hcp Y (ferromagnetic in r²SCAN, unlike the real metal; the moments lower that metal by about 40 meV per Y atom), ferromagnetic fcc Co (lower in r²SCAN than its usual form) and rhombohedral Bi.", "Our list of phases has no other structure of this formula, so none was compared.", "The relaxed crystal is itself among the listed phases, one from the Materials Project.", "r²SCAN puts the magnetic metals Cr, Fe and Co too low in energy beside many of their compounds, so one that has been made can seem unstable, most of all where that element is among its competing phases. In our tests, the formation energies of CoSb, Co₂P, Zr₂Co, HfCo₂, FeGe, FeSi and Cr₃Si lay about 0.1 to 0.2 eV per atom above measured ones, but those of Pt's alloys with Cr or Fe (CrPt₃, FePt, FePt₃ and Fe₃Pt) lay about as far below.", "r²SCAN can give a metal moments that are too large, or that the real one lacks, and can choose the wrong order."], "caution": "Some of these results are doubtful; see the notes after them.", "values": {"formation_energy_eV_per_atom": -0.212, "energy_above_hull_meV_per_atom": 0, "cohesive_energy_eV_per_atom": 4.4, "band_gap_eV": 0.0, "states_at_fermi_level_per_eV_per_atom": 0.53, "unenhanced_sommerfeld_coefficient_mJ_per_K2_per_mol_of_atoms": 1.24, "density_g_per_cm3": 5.76, "volume_Å3_per_atom": 25.13, "magnetic_order": "antiferromagnetic", "kind_of_order_is_decided_in_this_method": false, "net_moment_μB_per_formula_unit": 0.0, "formation_energy_with_spin_orbit_eV_per_atom": -0.207, "band_gap_with_spin_orbit_eV": 0.0, "states_at_fermi_level_with_spin_orbit_per_eV_per_atom": 0.53, "dimensions_of_bonding": 3, "is_polar": false, "nearest_neighbours_Å": {"Co–Co": 2.16, "Y–Co": 2.73, "Y–Bi": 3.46}, "neighbours": {"Y1": "3 Co (1 at 2.73, 1 at 2.82 and 1 at 3.42 Å, the nearest two 83° apart), 9 Y at 3.43 to 3.80 Å and 1 Bi at 3.47 Å", "Y2": "3 Co (1 at 2.73 and 2 at 2.85 Å), 10 Y at 3.43 to 3.75 Å and 1 Bi at 3.46 Å", "Y3": "4 Co (2 at 2.87, 1 at 3.23 and 1 at 3.34 Å, the nearest two 44° apart), 9 Y at 3.43 to 3.71 Å and 1 Bi at 3.66 Å", "Co1": "8 Y (4 at 2.82 and 4 at 3.23 Å)", "Co2 and Co3": "1 Co at 2.16 to 2.24 Å and 8 Y (6 at 2.73 to 2.87 and 2 at 3.34 to 3.42 Å)", "Bi": "12 Y (4 at 3.46, 4 at 3.47 and 4 at 3.66 Å) [icosahedron]"}, "lowest_mixture_of_other_formulas": [{"formula": "YCo", "space_group": "R-3m", "share_of_atoms": 0.5, "formation_energy_eV_per_atom": -0.116, "structure_is_from": "the Materials Project"}, {"formula": "Y", "share_of_atoms": 0.278}, {"formula": "Y5CoBi2", "space_group": "Pnma", "share_of_atoms": 0.222, "formation_energy_eV_per_atom": -0.633, "structure_is_by_analogy": true}], "energy_above_that_mixture_meV_per_atom": -13}, "structure": {"cell": {"a": 9.475, "b": 9.584, "c": 9.963}, "sites": [["Y", "8l", 0, 0.1984, 0.2086], ["Y", "8m", 0.3068, 0, 0.3119], ["Y", "8n", 0.2877, 0.1815, 0], ["Co", "2a", 0, 0, 0], ["Co", "4g", 0, 0.3829, 0], ["Co", "4j", 0.5, 0, 0.1085], ["Bi", "2c", 0.5, 0.5, 0]], "relaxed_in": "r²SCAN", "before_relaxation": {"source": "a calculated one from the Materials Project", "space_group": "Immm", "cell": {"a": 9.493, "b": 9.58, "c": 9.935}, "sites": [["Y", "8l", 0, 0.1981, 0.2092], ["Y", "8m", 0.3071, 0, 0.312], ["Y", "8n", 0.2881, 0.1815, 0], ["Co", "2a", 0, 0, 0], ["Co", "4g", 0, 0.3821, 0], ["Co", "4j", 0.5, 0, 0.1089], ["Bi", "2c", 0.5, 0.5, 0]]}}, "notes_on_the_results": {"notes": ["The magnetic order is undecided, since the lowest states are too close to rank with confidence."]}, "run_times": {"relaxation_and_ground_state": ["r²SCAN single point, 14 runs: from 27 s (18 atoms, 96 k-points, light settings) to 10 min (18 atoms, 96 k-points, spin-polarised, light settings) on 4 vCPUs, summing to 34 min.", "r²SCAN single point, 10 runs (spin-polarised): from 23 s to 77 s (both of those: 36 atoms, 48 k-points, light settings) on 16 vCPUs, summing to 7.6 min.", "r²SCAN single point, 2 runs (36 atoms, 48 k-points, spin-polarised, light settings): 4 to 6 s each on one H100 GPU.", "r²SCAN relaxation, 2 runs (18 atoms, 96 k-points, spin-polarised): 36 s (6 steps) and 36 s (4 steps) on 16 vCPUs (AMD EPYC).", "r²SCAN relaxation (36 atoms, 54 k-points, spin-polarised, 4 steps): 7 s on one H100 GPU.", "r²SCAN single point, 2 runs (36 atoms, 48 k-points, spin-polarised, light settings): 14 to 16 s each on one H100 GPU.", "r²SCAN single point, 3 runs (spin-polarised, light settings): from 1.7 min (36 atoms, 48 k-points) to 26 min (72 atoms, 32 k-points) on 16 vCPUs (AMD EPYC), summing to 30 min.", "r²SCAN single point with band energies (36 atoms, 96 k-points, bands at 84 k-points, spin-polarised): 1.9 min on 16 vCPUs (AMD EPYC).", "r²SCAN single point with density of states (36 atoms, 3×3×3 k-mesh, 6×6×6 k-mesh for the density of states, spin-polarised): 47 s on 16 vCPUs (AMD EPYC).", "r²SCAN+SOC single point with density of states (36 atoms, 3×3×3 k-mesh, 6×6×6 k-mesh for the density of states): 7.9 min on 16 vCPUs (AMD EPYC).", "Together these used 15 vCPU-hours and 47 s of an H100."]}}